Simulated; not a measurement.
{"formula": "Cs5Sb2Br2", "space_group": "Cmce", "property": "electric field gradients and quadrupole couplings", "method": {"name": "r²SCAN+rVV10", "program": "dft", "known_error": "In our tests on 74 crystals, none a known magnet or with a U, 83 quadrupole couplings lay typically 10% from the measured ones, but small ones can be far off, and in four salts with nearly degenerate d orbitals Fe's Mössbauer splittings were mostly 1.6 to 3 times too large."}, "notes": ["The gradients are for atoms at rest. Vzz is the tensor's principal value of largest size. A coupling is the size of eQVzz/h, for the isotope's tabulated quadrupole moment Q (Stone, IAEA, INDC(NDS)-0833, 2021). A site's number counts its element's sites in the structure's order.", "Spin–orbit coupling is left out, which can move the gradients at and beside Sb. In our tests it moved some heavy elements' by next to nothing, and Bi's in Bi₂Se₃ by over half.", "The remaining notes are on the crystal's structure and ground state.", "r²SCAN+rVV10 can choose the wrong magnetic order, or give one to a crystal that really has none."], "caution": "Some of these results are doubtful; see the notes after them.", "values": {"sites": {"Cs1": {"Vzz_1e21_V_per_m2": 3.83, "asymmetry": 0.4, "isotope": "133Cs", "quadrupole_coupling_size_MHz": 0.318, "highest_NQR_line_MHz": 0.067}, "Cs2": {"Vzz_1e21_V_per_m2": 1.66, "asymmetry": 0.87, "isotope": "133Cs", "quadrupole_coupling_size_MHz": 0.138, "highest_NQR_line_MHz": 0.027}, "Sb": {"Vzz_1e21_V_per_m2": -36.6, "asymmetry": 0.49, "isotope": "121Sb", "quadrupole_coupling_size_MHz": 480, "highest_NQR_line_MHz": 138}, "Br": {"Vzz_1e21_V_per_m2": 0.51, "asymmetry": 0.45, "Vzz_axis": "along a (towards a neighbouring Cs)", "isotope": "79Br", "quadrupole_coupling_size_MHz": 3.78, "highest_NQR_line_MHz": 1.95}}}, "structure": {"cell": {"a": 18.934, "b": 9.42, "c": 9.451}, "sites": [["Cs", "4a", 0, 0, 0], ["Cs", "16g", 0.1463, 0.1754, 0.3269], ["Sb", "8f", 0, 0.104, 0.6043], ["Br", "8d", 0.2022, 0, 0]], "relaxed_in": "r²SCAN+rVV10", "starting_structure": "a calculated one from the Alexandria database"}, "ground_state": {"method": "r²SCAN+rVV10", "program": "dft", "energy_above_hull_meV_per_atom": 29, "magnetic_order": "antiferromagnetic"}, "notes_on_the_results": {"notes": ["By Löwdin's projections, Br's p orbital along the axis of Vzz holds 1.81 electrons, and the two across it 1.81 each on average. These counts move charge from anions to cations, so they compare only between sites with like neighbours, and to about 0.03 electron. In our tests an imbalance of under 0.2 electron followed the gradient poorly.", "The gradients are those of the magnetic state, whose order, uneven filling of the orbitals or slight distortion can give a site a gradient or an asymmetry that the structure's symmetry forbids. Where it makes a site's atoms differ, the largest is given. Vzz runs from +0.49 to +0.51 at Br. An NQR line leaves out the hyperfine field of that order, which would split it.", "Where the asymmetry is near 1, Vzz's sign and axis say little.", "The remaining notes are on the crystal's structure and ground state.", "The ground state's band edges weren't searched for again with spin–orbit coupling, so its gap with that may be too wide.", "In r²SCAN+rVV10, a gap as narrow as this crystal's is often half the real one, or less."]}, "run_times": {"this_property": ["r²SCAN+rVV10 single point with electric field gradients (36 atoms, 72 k-points, spin-polarised): 6.2 min on 16 vCPUs (AMD EPYC).", "r²SCAN+rVV10 single point (36 atoms, 72 k-points, spin-polarised): 28 min on 16 vCPUs (Intel Xeon).", "Together these used 9.2 vCPU-hours."]}}